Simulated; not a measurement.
{"formula": "CaSn(BO3)2", "space_group": "R-3", "property": "point defect", "of": {"defect": "Sb on Sn's site"}, "method": {"name": "r²SCAN supercell at one k-point, searched from several starting structures in PBEsol, relaxed in VASP, given its energies by single points in our DFT code, corrected for its size, and set against HSE06's band edges", "program": "VASP 6.6.1 for the supercells' structures, with our DFT code for their energies, our DFT code for the band edges and the permittivity, and pydefect 0.10.1 for the correction", "known_error": "Twenty donors' levels were 0.15 eV from measured ones on average, but the seven deeper than 0.1 eV were 0.4 off and the worst 1.4; formation energies were 0.5 eV off for Schottky and Frenkel pairs, nearly all in halides, and a like calculation of neutral oxygen vacancies was 0.8 eV off. All those tests but the oxygen vacancies' had VASP's energies for the supercells, and not our DFT code's. The cells weren't relaxed again in our DFT code, which would usually change the energies only slightly. A capture's relaxation and emission peak are more sensitive to that."}, "notes": ["Charges from +1 to −1 were calculated, in a supercell of 80 atoms whose images lie 9.7 Å apart. There, at one mean-value k-point, away from Γ, VASP relaxed ten defect structures with PBEsol, and then, with r²SCAN, the best at each charge that the defect held. A relaxation stops, often at its first step in the second functional, once it is predicted to gain under 4 meV more in the first or 8 meV in the second, and that gain is counted. One that runs out of steps may have up to 50 meV left. The size correction (after Kumagai and Oba) uses a static permittivity of 7.6 to 9.0 by axis.", "The remaining notes are on the crystal's structure and ground state.", "The gap in r²SCAN is typically 20 to 30% too narrow, by our tests."], "caution": "Some of these results are doubtful; see the notes after them.", "structure": {"cell": {"a": 4.868, "c": 16.104}, "sites": [["Ca", "3a", 0, 0, 0], ["Sn", "3b", 0, 0, 0.5], ["B", "6c", 0, 0, 0.2396], ["O", "18f", 0.0292, 0.7331, 0.2419]], "relaxed_in": "r²SCAN", "starting_structure": "a measured one from the Crystallography Open Database"}, "values": {"host_band_gap_eV": 5.88, "stable_charges": [1, -1], "transition_levels": [{"charges": "+1/-1", "above_valence_band_eV": 4.02, "below_conduction_band_eV": 1.86}], "formation_energy_with_fermi_level_at_valence_band_top_eV": {"+1": -2.91, "0": 1.32, "-1": 5.13}, "formation_energy_with_fermi_level_in_mid_gap_eV": 0.03, "growth_for_these_energies": {"favours_the_defect": "most", "chemical_potentials_from_elements_at_0_K_eV": {"Sb": -0.32, "Sn": -1.51}, "in_equilibrium_with": ["solid CaB₂O₄ from the Materials Project", "solid Sb₂O₃ from the Materials Project", "solid Ca₂B₆O₁₁ from the Materials Project", "solid CaSb₂O₆ from the Materials Project"]}, "capture_of_a_carrier": {"charge_before": -1, "captures": "hole", "zero_phonon_line_eV": 3.81, "relaxation_energy_eV": 1.39, "mean_phonon_energy_meV": 71, "huang_rhys_factor": 19.5, "classical_barrier_to_nonradiative_capture_eV": 1.05, "emission_peak_if_radiative_eV": 2.42, "emission_width_at_300_K_eV": 0.79}}, "ground_state": {"method": "r²SCAN", "program": "our DFT code", "energy_above_hull_meV_per_atom": 0, "magnetic_order": "none"}, "notes_on_the_results": {"notes": ["Aligned by the mean electrostatic potential, HSE06's valence-band top lies 0.85 eV below r²SCAN's, and its conduction-band bottom 0.27 eV above r²SCAN's, whose gap is 4.75 eV with the supercell's settings. These values leave out spin–orbit coupling, which hardly changes the ground state's gap. Unless it is said below, a deep level stays put while those edges move, so its depth changes by that edge's shift.", "The formation energies and levels are from single points in our DFT code with r²SCAN, at the same k-point, on the structures that VASP relaxed: the perfect cell's and the defect's at charges of +1, 0 and −1. The elements' energies are our DFT code's too, as the chemical potentials are. The structures, the spins, the orbitals that decide which states count and the relaxation that follows a capture are VASP's. So are r²SCAN's own gap and band edges above, and the energy by which the perfect crystal traps a carrier, which therefore compares only roughly with the energies here.", "The level (+1/−1) takes more than one electron at once (negative U), and there the charge 0 lies 0.21 eV higher.", "At a charge of +1, it has 6 O at 1.99 Å, where Sn had 6 O at 2.06 Å. At a charge of −1, it has 6 O at 2.14 to 2.42 Å, where Sn had 6 O at 2.06 Å.", "At a charge of −1 the defect can capture a hole from the valence-band top, which frees 3.81 eV. The atoms then move, by 3.2 amu^½ Å in mass-weighted distance, and give 1.39 eV to phonons, so the emission peaks at 2.42 eV. Of that relaxation, 0.41 eV is the correction for the cell's size, mostly for the ions' polarisation beyond it. The motion and its forces are only those within the cell. By the forces that set off that motion, the phonons' mean energy is 71 meV, and so the Huang–Rhys factor is 20. That makes the band 0.74 eV wide at half its height in the cold, and 0.79 eV at 300 K. The two states' parabolas cross 1.1 eV up, which is the classical barrier to capture without light. Any error in HSE06's gap passes into these energies. This capture is at the level (0/−1), 3.81 eV above the valence-band top and 2.07 eV below the conduction-band bottom. That isn't among the levels above, since the state at a charge of 0 misses being stable by 0.21 eV where it comes nearest. In that state, with one unpaired electron and 33% of the atoms' spin on one Sb, it has 6 O at 2.12 Å, where Sn had 6 O at 2.06 Å. Stiff modes rule the phonons' mean energy, so the Huang–Rhys factor is a lower bound. The hole is taken from its band's edge, though by this method it first traps itself in this crystal, by 0.75 eV, which would lower the zero-phonon line by as much. In our tests in GaN, this method's emission peaks were 0.15 to 0.9 eV too low.", "O₂ is taken as no richer than at 1000 K and 1 bar, and all else is at 0 K. With the Fermi level less than 2.91 eV above the valence-band top, or less than 0.75 eV below the conduction-band bottom, its energy is below zero, so it would form until it had pushed the Fermi level back.", "Only the nearest neighbours are listed, so longer bonds may be left out. HSE06 often makes so wide a gap too narrow, by a few tenths of an eV or, in the widest, by over 2 eV, so levels may lie further from one edge or both than is given, and one just inside the true gap may be missed. The edges' error also passes into the formation energies of charged states, and of those with a shallow or localised carrier."]}, "run_times": {"this_property": ["Our DFT code, r²SCAN single point (10 atoms, 98 k-points): 6 s on 4 vCPUs (AMD EPYC).", "Our DFT code, HSE06 single point (10 atoms, 4×4×4 k-mesh): 11 s on 16 vCPUs (AMD EPYC).", "Our DFT code, r²SCAN single point with band energies (10 atoms, 196 k-points, bands at 4 k-points): 8 s on 4 vCPUs (AMD EPYC).", "Our DFT code, r²SCAN DFPT Γ-point phonons, permittivity and Born charges with their ground state (10 atoms, 98 k-points, further k-points of its own for the field's response): 12 s on 16 vCPUs (AMD EPYC).", "pydefect, finite-size charge corrections, 10 runs: 2 to 3 s each on 4 vCPUs (Intel Xeon), summing to 29 s.", "Our DFT code, r²SCAN single point, 4 runs (80 atoms, 1 k-point): from 20 s (charged cell) to 46 s on 4 vCPUs (Intel Xeon), summing to 2.1 min.", "Its runs, timed or not, include those on the perfect crystal, and any on an element, but not those behind its hull of competing phases."]}}